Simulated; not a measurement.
{"formula": "CaMgSi2O6", "space_group": "C2/c", "property": "band gap under pressure", "method": {"name": "r²SCAN, from cells of slightly less and more volume with the shape and atoms relaxed, at 0 K", "program": "dft", "known_error": "In our tests of r²SCAN on nine mostly stiff crystals without moments, the gap's dE/d ln V was on average 1.0 eV from the measured one and its dE/dP 7 meV per GPa, though a soft crystal's error per GPa can be many times that."}, "notes": ["The remaining notes are on the crystal's structure and ground state.", "The gap in r²SCAN is typically 20 to 30% too narrow, by our tests."], "caution": "The crystal's structure or ground state is in some doubt; see the notes after the results.", "structure": {"cell": {"a": 9.759, "b": 8.907, "c": 5.26, "beta": 105.99}, "sites": [["Ca", "4e", 0, 0.1993, 0.25], ["Mg", "4e", 0, 0.5913, 0.25], ["Si", "8f", 0.2136, 0.0935, 0.7691], ["O", "8f", 0.1156, 0.4123, 0.1425], ["O", "8f", 0.1382, 0.2505, 0.6799], ["O", "8f", 0.1494, 0.0174, 0.0028]], "relaxed_in": "r²SCAN", "starting_structure": "a measured one from the Crystallography Open Database"}, "values": {"gap_slope_with_pressure_meV_per_GPa": 61.8, "gap_slope_with_log_volume_eV": -6.92, "least_direct_gap_slope_with_log_volume_eV": -6.92, "hydrostatic_bulk_modulus_GPa": 112}, "measured": ["The measured bulk modulus is 114.6 GPa, at room temperature, by Brillouin scattering, on a single crystal (quoted by Fan et al., American Mineralogist, 2020).", "Crystals usually soften as they warm, so a modulus that is measured at room temperature tends to lie below the true one at 0 K.", "Measured: bulk modulus 113 GPa (clinopyroxene, 298 K, adiabatic).", "Measured: bulk modulus 113 GPa (diopside, single crystal, isothermal, static compression).", "Measured: bulk modulus 114 GPa (298 K, adiabatic)."], "ground_state": {"method": "r²SCAN", "program": "dft", "energy_above_hull_meV_per_atom": 0, "band_gap_eV": 5.96, "magnetic_order": "none"}, "notes_on_the_results": {"notes": ["With 2% less and more volume (steps of 0.02 in ln V), and the shape and atoms relaxed, the pressure changes by +2.38 and −2.10 GPa, which is a bulk modulus of 112 GPa. Each 1% of volume changes a by 0.34%, b by 0.40% and c by 0.35%, and the angles too.", "The r²SCAN gap changes by +138 meV when squeezed and by −139 meV when stretched, so dE/d ln V is −6.92 eV and dE/dP is 61.8 meV per GPa.", "The gap stays direct, so the least direct gap has nearly the same slope.", "The remaining notes are on the crystal's structure and ground state.", "Learned potentials relaxed some other structures of this formula and put them higher, and DFT didn't calculate them, so one may still be lower."]}, "run_times": {"this_property": ["r²SCAN relaxation in a fixed cell, 7 runs (20 atoms, 168 k-points): from 12 s (2 steps) to 72 s (7 steps) on 16 vCPUs, summing to 4.2 min.", "r²SCAN single point with band energies, 3 runs (20 atoms, bands at 58 k-points): from 4 s (45 k-points) to 7 s (48 k-points) on 16 vCPUs, summing to 17 s.", "Together these used 73 vCPU-minutes."]}}